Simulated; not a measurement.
{"formula": "NaCaMnCl5", "space_group": "C2/c", "property": "refractive index and optical absorption", "method": {"name": "r²SCAN+U+rVV10 by independent particles, moved to HSE06's gap, without excitons, local fields, phonons or spin–orbit coupling", "program": "dft", "known_error": "We have no test on magnets, and in our tests on 54 other crystals with direct gaps over 1.2 eV, it missed the refractive index measured below the gap by 3% on average."}, "notes": ["In a magnet one shift for all transitions is crude, and those within an ion's own shell, which colour many such crystals, are missing.", "The onsets share the error of HSE06's gap. We have no test on such salts of divalent manganese, and in our tests on ten ionic halides without moments, to which it gave 4 to 6 eV, HSE06 was 1.1 to 2.6 eV narrower than the measured band gap.", "The remaining notes are on the crystal's structure and ground state.", "In our tests on five chlorides and bromides, the gap in r²SCAN with a U was up to 1.5 eV too narrow.", "r²SCAN+U+rVV10 can choose the wrong magnetic order, or give one to a crystal that really has none."], "caution": "The crystal's structure or ground state is in some doubt; see the notes after the results.", "values": {"refractive_index_at_long_wavelengths": 1.65, "electronic_permittivity": 2.72, "refractive_index_at_589_nm": 1.67, "refractive_index_at_589_nm_by_polarisation": {"nearly perpendicular to the bc plane": 1.66, "at 5° from c": 1.67, "along b": 1.68}, "birefringence_at_long_wavelengths": 0.011, "birefringence_at_589_nm": 0.012, "abbe_number": 42, "onset_of_direct_absorption_at_1_per_μm_eV": 5.86, "onset_above_band_gap_eV": 0.09, "onset_of_direct_absorption_at_10_per_μm_eV": 6.59, "direct_absorption_at_589_nm_per_μm": 0, "efficiency_of_an_ideal_solar_cell_0.5_μm_thick_by_direct_absorption_percent": 0.0}, "structure": {"cell": {"a": 8.533, "b": 11.556, "c": 9.504, "beta": 112.45}, "sites": [["Na", "4e", 0, 0.3486, 0.25], ["Ca", "4a", 0, 0, 0], ["Mn", "4e", 0, 0.6812, 0.25], ["Cl", "4e", 0, 0.1063, 0.25], ["Cl", "8f", 0.1508, 0.1981, 0.6453], ["Cl", "8f", 0.1682, 0.4441, 0.947]], "relaxed_in": "r²SCAN+U+rVV10 (U = 1.7 eV on Mn)", "starting_structure": "a calculated one from the Alexandria database"}, "ground_state": {"method": "r²SCAN+U+rVV10", "program": "dft", "energy_above_hull_meV_per_atom": 73, "magnetic_order": "antiferromagnetic", "kind_of_order_is_decided_in_this_method": false}, "notes_on_the_results": {"notes": ["Every transition is moved up by 0.78 eV, which makes the least direct gap 5.77 eV, as in HSE06. That is also its band gap.", "The transition across r²SCAN+U+rVV10's least direct gap is weak: its Kane energy 2|p|²/m is 0.82 eV, as a mean over polarisations. The first transition at that point whose mean Kane energy is 1 eV or more lies 0.29 eV higher.", "Some polarisation reaches 1 per μm at 5.80 eV, and at 6.02 eV all of them do, a spread of 0.23 eV. The first polarisation lies nearly perpendicular to the ab plane and the last along b, 90° apart.", "Up to 13 eV, the mean ε₂, smoothed by 0.1 eV, has peaks of 3.0 at 8.5 eV and 3.8 at 9.2 eV.", "The remaining notes are on the crystal's structure and ground state.", "The magnetic order is undecided, since the lowest states are too close to rank with confidence.", "The gap depends on the order: in r²SCAN+U+rVV10 and on the same k-points, another state, with a net moment of 5.0 μB per formula unit, has a gap that is 0.22 eV narrower."]}, "run_times": {"this_property": ["HSE06 single point with band energies (32 atoms, 8 k-points, bands at 4 k-points, spin-polarised): 73 s on 32 vCPUs (Intel Xeon).", "r²SCAN+U+rVV10 single point with independent-particle optics (32 atoms, 48 k-points, 24-point k-mesh for the optics, 332 bands, k·p interpolation between the k-points, spin-polarised): 3.1 min on 16 vCPUs (Intel Xeon).", "r²SCAN+U+rVV10 single point with independent-particle optics (32 atoms, 48 k-points, 1 k-point for the optics, 126 empty bands, spin-polarised): 2.4 min on 16 vCPUs (Intel Xeon).", "Together these used 2.1 vCPU-hours."]}}